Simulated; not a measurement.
{"film": "amorphous In–Ga–Zn oxide (In:Ga:Zn = 5:1:3)", "defect": "an oxygen vacancy", "method": "Plane-wave PAW DFT in VASP 6.6.1, with the potentials In_d, Ga_d_GW, Zn, O and H, at 450 eV, in a periodic amorphous cell of about 72 metal atoms, made self-consistent at the one k-point (¼, ¼, ¼). Each run begins with a rough one in PBEsol, which in a charged cell gives a BRMIX warning, as it starts from neutral atoms. Every run is a single point at a structure that r²SCAN relaxed in our DFT code, in a cell that a learned potential had quenched. A defect's structure is a minimum from a search about one site. It needn't be the lowest there, nor its charge the stable one. The cell has one defect for about 100 O, and a uniform background cancels any charge. Its O are matched to the perfect film's by the least movement, which also names any vacant site, and a distance from the defect is from the nearest of that site and its H. r²SCAN and LAK are meta-GGAs, and HSE06 is a screened hybrid. A hyperfine coupling, as ESR or ENDOR sees it, is between the cell's one unpaired electron and a nucleus, with the atoms at rest, scalar relativity and no spin–orbit coupling. It has an isotropic (Fermi contact) part and a dipolar one, and its principal values include both. The core's polarisation is included for O, and left out for the metals. The nuclear g-factors are 5.586 for ¹H, −0.758 for ¹⁷O, 1.231 for ¹¹⁵In, 1.344 for ⁶⁹Ga and 0.350 for ⁶⁷Zn, from PySCF's table. An atom's spin is that within its own sphere, so the atoms' spins add up to less than one, and H's small sphere holds only about 37% of a neutral H atom's. The spread is the share of the atoms over which the spin lies, by the participation ratio of their spins' sizes. The pattern's standard deviation is that in field of all the ESR lines together, resolved splittings included, from the couplings of all the cell's In, Ga and H, taken as those isotopes, over all directions, at a g of 2 and in a much greater field. It isn't one line's width, and where one nucleus gives most of it, ESR may see separate lines. In, Ga and Zn count as bonded to O within 2.65, 2.35 and 2.5 Å, and to H within 2.45, 2.2 and 2.25, and H to O within 1.3.", "film's_making": "The film is modelled by 6 cubic, periodic and stoichiometric cells of 168 atoms, with no surface and no hydrogen of their own. A learned potential cooled each from a melt, at 10 K/ps from 1,900 to 700 K, at no pressure. 2 more of this film's cells were dropped for beginning to crystallise. r²SCAN relaxed the cells to zero pressure, though a cube keeps a shear stress of about 1 GPa, and aged them: it put a vacancy (neutral, and +2) or a proton at each O, or a hydride beside each metal atom, relaxed, undid that and relaxed again, and kept any form that was over 0.04 eV lower with no O–O or metal–metal bond. A wider search can still find lower ones. A sputtered or ALD film isn't made so, and its structure may differ.", "known_errors": "Such a form is almost never the stable one, and many sites have none. Of about 2,100, 99% lay over the mean of the two neighbouring charges in HSE06, and a neutral H atom by 1.7 to 3.2 eV. In eight small radicals in r²SCAN, each element's largest principal values were on average within 3% of those of PySCF with all electrons. In another, whose spin lies in a p orbital of O, r²SCAN's isotropic part there was 50% too large, and HSE06's 4%. At a Zn with spin in its d shell, the core's term that is left out can exceed the isotropic coupling. In six defects' cells in r²SCAN, four k-points moved the largest isotropic coupling by at most 3%, though in three the gap closed, so a larger cell, which wasn't tried, might not hold the electron so. LAK's and HSE06's values are at r²SCAN's structure, and would differ at their own. No second code has repeated a film.", "lab_check": "Against the largest principal values at ten nuclei, of interstitial Zn in ZnSe, H in CaF₂, muonium in MgO and the radicals ZnH, GaO and InO, HSE06's median miss was 5%, with eight within 30%, which passes our bars of 15% and three quarters. r²SCAN's was 5%, and LAK's 6%. But the only Ga and In among them, in GaO and InO, were 46 and 68% too small in HSE06, 30 and 44% in r²SCAN, and 10 and 12% in LAK. We found no measured coupling of a vacancy, or in a film.", "series": "Hyperfine couplings: oxygen vacancies in amorphous In–Ga–Zn oxide (In:Ga:Zn = 5:1:3)", "cell": {"name": "cell 4, site 84", "atoms_with_no_defect": "In40 Ga8 Zn24 O96", "side_Å": 13.02, "film's_density_g/cm³": 6.31}, "charge": "+1", "metals_about_the_vacant_site_in_the_perfect_film": "In2Zn2", "atoms_within_4_Å_of_the_defect_or_described_below,_by_their_numbers_in_this_cell,_xyz_in_Å": "the vacant site: 0.00 0.00 0.00; Zn 65: 0.20 0.87 1.79; Zn 68: -1.94 -0.48 0.30; In 4: 0.24 2.04 -1.42; O 144: 0.68 2.41 0.73; In 1: 2.59 -0.49 -0.64; Zn 54: 0.54 -2.00 1.83; O 78: -0.86 0.74 -2.62; O 132: 2.16 1.31 -1.57; O 134: -1.44 -1.81 1.91; O 95: 1.98 -2.24 0.38; O 148: 1.47 -1.51 -2.25; O 97: 1.28 -0.39 2.78; Ga 43: -0.11 -0.94 -3.05; O 149: -1.32 0.92 2.96; O 129: -3.34 0.85 0.37; O 133: -1.55 3.05 -0.86; O 127: 3.43 0.79 0.87; O 98: -1.48 -2.07 -2.65; O 119: -3.28 -1.93 -0.07; Zn 58: 1.50 -3.25 -1.38; In 12: -2.27 -1.05 3.79; In 9: -1.32 2.46 4.39", "about_this_form": ["In r²SCAN this form's highest filled level lies over the conduction edge or within 0.6 eV of it, so in a larger cell the band may take its electrons."], "electrons": "one more than O²⁻, OH⁻, H⁻ and H₂ need", "spin's_spread": {"r²SCAN": 0.069, "LAK": 0.064, "HSE06": 0.059}, "atom_with_the_most_spin_in_its_sphere": {"r²SCAN": "Zn 68", "LAK": "Zn 68", "HSE06": "Zn 68"}, "nuclei,_which_are_any_H_and_the_atoms_with_the_most_spin_or_contact_density": [{"nucleus": "⁶⁷Zn of atom 68", "neighbours": "O at 1.94, 2.01 and 2.14 Å; nearest metal Ga at 2.87 Å", "from_the_defect_Å": 2.02, "in_the_perfect_film": "O at 1.91, 1.98, 2.00 and 2.31 Å; nearest metal Ga at 2.92 Å", "moved_from_there_Å": 0.22, "spin_in_s,_p_and_d": {"r²SCAN": "0.080 0.050 -0.002", "LAK": "0.085 0.054 -0.003", "HSE06": "0.082 0.049 0.000"}, "isotropic_coupling_MHz": {"r²SCAN": 368, "LAK": 374, "HSE06": 365}, "principal_values_MHz": {"r²SCAN": [359, 361, 384], "LAK": [365, 367, 391], "HSE06": [356, 357, 381]}}, {"nucleus": "⁶⁷Zn of atom 65", "neighbours": "O at 1.92, 1.93 and 1.94 Å; nearest metal Zn at 2.89 Å", "from_the_defect_Å": 2.0, "in_the_perfect_film": "O at 1.94, 1.98, 1.98 and 1.98 Å; nearest metal Zn at 2.88 Å", "moved_from_there_Å": 0.08, "spin_in_s,_p_and_d": {"r²SCAN": "0.019 0.025 0.015", "LAK": "0.017 0.025 0.015", "HSE06": "0.021 0.027 0.013"}, "isotropic_coupling_MHz": {"r²SCAN": 83, "LAK": 72, "HSE06": 91}, "principal_values_MHz": {"r²SCAN": [75, 79, 95], "LAK": [63, 67, 85], "HSE06": [83, 86, 103]}}, {"nucleus": "¹⁷O of atom 134", "neighbours_(and_how_many_O_each_metal_has)": "Ga at 1.90 Å (4 O), Zn at 1.99 Å (4 O), Zn at 2.14 Å (3 O), In at 2.19 Å (5 O)", "from_the_defect_Å": 3.0, "in_the_perfect_film": "Ga at 1.87 Å (4 O), Zn at 1.98 Å (4 O), In at 2.14 Å (5 O), Zn at 2.31 Å (4 O)", "moved_from_there_Å": 0.05, "spin_in_s,_p_and_d": {"r²SCAN": "0.008 0.036 0.000", "LAK": "0.008 0.040 0.000", "HSE06": "0.009 0.034 0.000"}, "isotropic_coupling_MHz": {"r²SCAN": -77.3, "LAK": -77.5, "HSE06": -80.7}, "principal_values_MHz": {"r²SCAN": [-70.1, -70.3, -91.7], "LAK": [-70.1, -70.4, -92.0], "HSE06": [-73.3, -73.5, -95.4]}}, {"nucleus": "¹⁷O of atom 144", "neighbours_(and_how_many_O_each_metal_has)": "Zn at 1.93 Å (3 O), In at 2.18 Å (5 O), In at 2.22 Å (5 O), In at 2.24 Å (5 O)", "from_the_defect_Å": 2.61, "in_the_perfect_film": "Zn at 1.98 Å (4 O), In at 2.12 Å (5 O), In at 2.17 Å (5 O), In at 2.26 Å (6 O)", "moved_from_there_Å": 0.18, "spin_in_s,_p_and_d": {"r²SCAN": "0.005 0.034 0.000", "LAK": "0.005 0.037 0.000", "HSE06": "0.006 0.031 0.000"}, "isotropic_coupling_MHz": {"r²SCAN": -49.0, "LAK": -48.1, "HSE06": -52.7}, "principal_values_MHz": {"r²SCAN": [-42.2, -42.4, -62.3], "LAK": [-41.4, -41.4, -61.5], "HSE06": [-46.0, -46.1, -65.9]}}, {"nucleus": "¹¹⁵In of atom 12", "neighbours": "O at 2.06, 2.09, 2.13, 2.19 and 2.34 Å; nearest metal Zn at 3.13 Å", "from_the_defect_Å": 4.54, "in_the_perfect_film": "O at 2.08, 2.09, 2.13, 2.14 and 2.37 Å; nearest metal Zn at 3.10 Å", "moved_from_there_Å": 0.03, "spin_in_s,_p_and_d": {"r²SCAN": "0.004 0.001 0.001", "LAK": "0.004 0.001 0.001", "HSE06": "0.004 0.001 0.001"}, "isotropic_coupling_MHz": {"r²SCAN": 129, "LAK": 101, "HSE06": 117}, "principal_values_MHz": {"r²SCAN": [128, 128, 132], "LAK": [99, 99, 104], "HSE06": [115, 116, 120]}}, {"nucleus": "¹¹⁵In of atom 9", "neighbours": "O at 2.07, 2.10, 2.15, 2.16 and 2.17 Å; nearest metal Zn at 2.97 Å", "from_the_defect_Å": 5.2, "in_the_perfect_film": "O at 2.07, 2.08, 2.15, 2.16 and 2.17 Å; nearest metal Zn at 2.95 Å", "moved_from_there_Å": 0.04, "spin_in_s,_p_and_d": {"r²SCAN": "0.003 0.002 0.000", "LAK": "0.003 0.002 0.000", "HSE06": "0.003 0.002 0.000"}, "isotropic_coupling_MHz": {"r²SCAN": 102, "LAK": 85, "HSE06": 95}, "principal_values_MHz": {"r²SCAN": [100, 100, 107], "LAK": [82, 83, 89], "HSE06": [93, 93, 100]}}], "ESR_pattern's_standard_deviation_mT": {"whole": {"r²SCAN": 24.3, "LAK": 18.7, "HSE06": 22.6}, "without_the_nucleus_that_adds_most": {"r²SCAN": 20.4, "LAK": 15.5, "HSE06": 19.1}}, "run_times": ["r²SCAN single point with spin, and hyperfine couplings, in VASP (167 atoms): 1,890 s on 16 vCPUs (AMD EPYC).", "LAK single point with spin, and hyperfine couplings, in VASP (167 atoms): 3,081 s on 16 vCPUs (Intel Xeon).", "HSE06 single point with spin, and hyperfine couplings, in VASP (167 atoms): 4,169 s on 32 vCPUs (AMD EPYC)."]}